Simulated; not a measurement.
{"formula": "NaTiVCl6", "space_group": "C2/c", "property": "orbital make-up of the electronic states", "method": {"name": "r²SCAN+U (U = 1.4 eV on Ti and 1 eV on V), with Löwdin's projections of the states", "program": "our DFT code", "known_error": "In our tests on eleven compounds of Cr to Ni, VASP's U, which acts on other orbitals than our DFT code's, gave the d states 1 to 9 points more of the valence edge, in one made the lowest empty state another band's, and moved the d states' centre up by up to 0.4 eV and the anion's p down by up to 0.6 in the five where those were compared, while another choice of orbitals often changes a share by 10 to 60% of itself."}, "notes": ["Our DFT code projects the states on free atoms' orbitals, made orthogonal by Löwdin's method, and our own script averages over energy, so counts and shares are approximate.", "A shell's centre is the mean energy of the middle 80% of its filled states, over all its element's atoms, and its marks are the means around their 10% and 90% points. Its count includes its share of the bonds, so a formally empty shell has one too.", "Energies are from the valence-band top, and states are counted down to −17 eV. A shell may have gaps between its marks, so its centre is a mean and needn't be a level. Weight in a distant band can pull a mark far out, and the centre too.", "The U lowers the filled states of the shell that it acts on and raises the empty ones, so these figures depend on its size.", "The shares of the highest filled and the lowest empty state are means over any states that are degenerate with them. Those within 0.3 eV can differ, since a flatter band nearby can outweigh that state.", "The rest of the states lies in shells that aren't named, such as most elements' outer s, or in no orbital, as between the atoms. Most metals' empty p shells aren't projected on, so their neighbours' counts and shares take in part of that weight.", "The remaining notes are on the crystal's structure and ground state.", "In our tests on five chlorides and bromides, the gap in r²SCAN with a U was up to 1.5 eV too narrow.", "r²SCAN+U can choose the wrong magnetic order, or give one to a crystal that really has none.", "With a U, an order of the d orbitals can distort a crystal far more than it really does."], "caution": "The crystal's structure or ground state is in some doubt; see the notes after the results.", "values": {"filled_shells": {"Ti 3d": {"electrons_per_atom": 2.4, "centre_eV": -3.0, "lower_mark_eV": null, "upper_mark_eV": -0.6}, "V 3d": {"electrons_per_atom": 3.6, "centre_eV": -0.91, "lower_mark_eV": -4.3, "upper_mark_eV": -0.1}, "Cl 3p": {"electrons_per_atom": 5.5, "centre_eV": -3.67, "lower_mark_eV": -5.0, "upper_mark_eV": -2.5}}, "shares_within_0.3_eV_of_the_valence_band_top_percent": {"V 3d": 83, "Cl 3p": 12, "Ti 3d": 3, "the rest": 1}, "shares_within_0.3_eV_of_the_conduction_band_bottom_percent": {"Ti 3d": 86, "Cl 3p": 10, "V 3d": 2, "the rest": 2}, "shares_of_the_highest_filled_state_percent": {"V 3d": 78, "Cl 3p": 16, "Ti 3d": 5, "the rest": 1}, "shares_of_the_lowest_empty_state_percent": {"Ti 3d": 88, "Cl 3p": 8, "V 3d": 1, "the rest": 3}, "other_spins_edge_below_the_valence_band_top_eV": 2.25, "other_spins_edge_above_the_conduction_band_bottom_eV": 0.66, "top_and_bottom_have_opposite_spins": false}, "structure": {"cell": {"a": 6.367, "b": 10.877, "c": 12.307, "beta": 90.1}, "sites": [["Na", "4a", 0, 0, 0], ["Ti", "4e", 0, 0.334, 0.25], ["V", "4e", 0, 0.6665, 0.25], ["Cl", "8f", 0.1422, 0.4972, 0.3651], ["Cl", "8f", 0.1747, 0.1811, 0.3627], ["Cl", "8f", 0.1816, 0.1758, 0.863]], "relaxed_in": "r²SCAN+U (U = 1.4 eV on Ti and 1 eV on V)", "starting_structure": "a calculated one from the Alexandria database"}, "ground_state": {"method": "r²SCAN+U", "program": "our DFT code", "energy_above_hull_meV_per_atom": 0, "magnetic_order": "ferromagnetic", "kind_of_order_is_decided_in_this_method": false}, "notes_on_the_results": {"notes": ["Part of Ti 3d lies far down, among the s bands, which pull its lower mark down to −7.7 eV, so that isn't given as a value.", "The remaining notes are on the crystal's structure and ground state.", "The crystal's relaxation began in space group P-31c with 18 atoms in the primitive cell, and didn't keep that symmetry.", "The magnetic order is undecided, since the lowest states are too close to rank with confidence.", "The gap depends on the order: in r²SCAN+U and on the same k-points, another state, with opposed spins and no net moment, has a gap that is 0.06 eV wider.", "The electrons with a U may settle in several states, and this is the lowest that a search found in this cell."]}, "run_times": {"this_property": ["Our DFT code, r²SCAN+U single point with density of states (18 atoms, 75 k-points, 500-point k-mesh for the density of states, spin-polarised): 47 s on 16 vCPUs (AMD EPYC)."]}}